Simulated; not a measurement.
{"formula": "SrTe2F11", "space_group": "Ibam", "property": "band gap and magnetic moments under pressure", "method": {"name": "r²SCAN, from cells of slightly less and more volume with the shape and atoms relaxed, at 0 K", "program": "dft", "known_error": "In our tests of r²SCAN on nine mostly stiff crystals without moments, the gap's dE/d ln V was on average 1.0 eV from the measured one and its dE/dP 7 meV per GPa, though a soft crystal's error per GPa can be many times that, and those tests say nothing of a magnet's slopes."}, "notes": ["The slopes leave out spin–orbit coupling, which can change them.", "The remaining notes are on the crystal's structure and ground state.", "r²SCAN can choose the wrong magnetic order, or give one to a crystal that really has none."], "caution": "Some of these results are doubtful; see the notes after them.", "structure": {"cell": {"a": 8.895, "b": 10.086, "c": 10.804}, "sites": [["Sr", "4a", 0, 0, 0.25], ["Te", "8j", 0.1592, 0.3229, 0], ["F", "4d", 0.5, 0, 0], ["F", "8j", 0.1704, 0.7137, 0], ["F", "16k", 0.0944, 0.1955, 0.1319], ["F", "16k", 0.2239, 0.0789, 0.3749]], "relaxed_in": "r²SCAN", "starting_structure": "a calculated one from the Alexandria database"}, "values": {"gap_slope_with_pressure_meV_per_GPa": null, "gap_slope_with_log_volume_eV": null, "least_direct_gap_slope_with_log_volume_eV": 2.22, "log_moment_slope_with_log_volume": 0.08, "hydrostatic_bulk_modulus_GPa": 34.3}, "ground_state": {"method": "r²SCAN", "program": "dft", "energy_above_hull_meV_per_atom": 92, "band_gap_eV": 0.61, "band_gap_with_spin_orbit_eV": 0.61, "magnetic_order": "antiferromagnetic"}, "notes_on_the_results": {"notes": ["With 2% less and more volume (steps of 0.02 in ln V), and the shape and atoms relaxed, in the same magnetic order, the pressure changes by +0.72 and −0.65 GPa, which is a bulk modulus of 34.3 GPa. Each 1% of volume changes a by 0.49%, b by −0.05% and c by 0.56%.", "The r²SCAN gap changes by −43 meV when squeezed and by +32 meV when stretched. Those make no single slope, as the bottom of the conduction bands moves to another k-point when squeezed. The squeezed side alone gives a dE/d ln V of 2.16 eV and the stretched side 1.61, and neither counts as a result.", "The least direct gap changes by −47 meV when squeezed and by +42 meV when stretched, so its dE/d ln V is 2.22 eV and its dE/dP is −64.5 meV per GPa.", "The integral of the spin density's size, which is 0.08 μB per atom, changes by −0.17% when squeezed and by +0.16% when stretched, so d ln m/d ln V is 0.08.", "Its elastic constants didn't settle whether the structure is mechanically stable, and these results are for it with its symmetry kept.", "The remaining notes are on the crystal's structure and ground state.", "Where a spin is spread over several atoms, as here, the gap in r²SCAN was typically about half of HSE06's in our tests.", "By the formula's charges, its Te has a partly filled s shell, so in the real crystal those ions may split into two valences, and have no moments. In our tests the lowest forms of BaBiO₃, SrBiO₃ and BiO₂ had two Bi sites and no moments."]}, "run_times": {"this_property": ["r²SCAN relaxation in a fixed cell, 8 runs (56 atoms, 54 k-points, spin-polarised): from 62 s (1 step) to 2.7 min (5 steps) on 16 vCPUs, summing to 15 min.", "r²SCAN single point with band energies, 3 runs (56 atoms, 54 k-points, spin-polarised): from 35 s to 58 s (both of those: bands at 20 k-points) on 16 vCPUs, summing to 2.3 min.", "Together these used 4.5 vCPU-hours."]}}